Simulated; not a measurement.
{"formula": "C3H5N13O2", "space_group": "C2/c", "property": "refractive index and optical absorption", "method": {"name": "r²SCAN+rVV10 by independent particles, moved to HSE06's gap, without excitons, local fields, phonons or spin–orbit coupling", "program": "dft", "known_error": "In our tests on 54 crystals with direct gaps over 1.2 eV, it missed the refractive index measured below the gap by 3% on average, while Abbe numbers were about a quarter too high, and absorption near the edge was often only half the measured."}, "notes": ["Local fields would lower the index and the absorption most for light polarised perpendicular to its chains.", "The remaining notes are on the crystal's structure and ground state.", "The gap in r²SCAN+rVV10 is typically 20 to 30% too narrow, by our tests."], "values": {"refractive_index_at_long_wavelengths": 1.79, "electronic_permittivity": 3.2, "refractive_index_at_589_nm": 1.83, "refractive_index_at_589_nm_by_polarisation": {"at 7° from c": 1.69, "along b": 1.83, "nearly perpendicular to the bc plane": 1.96}, "birefringence_at_long_wavelengths": 0.242, "birefringence_at_589_nm": 0.266, "abbe_number": 26, "onset_of_direct_absorption_at_1_per_μm_eV": 4.58, "onset_above_band_gap_eV": 0.0, "onset_of_direct_absorption_at_10_per_μm_eV": 4.68, "direct_absorption_at_589_nm_per_μm": 0, "efficiency_of_an_ideal_solar_cell_0.5_μm_thick_by_direct_absorption_percent": 0.0}, "structure": {"cell": {"a": 7.378, "b": 8.993, "c": 13.5, "beta": 98.65}, "sites": [["C", "4e", 0, 0.1323, 0.25], ["C", "8f", 0.0453, 0.4501, 0.9707], ["H", "4a", 0, 0, 0], ["H", "8f", 0.0833, 0.0737, 0.8018], ["H", "8f", 0.2445, 0.1974, 0.3487], ["O", "8f", 0.1473, 0.03, 0.4764], ["N", "4e", 0, 0.9862, 0.25], ["N", "8f", 0.0285, 0.3464, 0.5937], ["N", "8f", 0.0737, 0.3668, 0.2812], ["N", "8f", 0.1105, 0.283, 0.8694], ["N", "8f", 0.1223, 0.224, 0.3022], ["N", "8f", 0.2277, 0.4465, 0.9709], ["N", "8f", 0.233, 0.1582, 0.092]], "relaxed_in": "r²SCAN+rVV10", "starting_structure": "a calculated one from the Materials Cloud three-dimensional crystals database, as copied in the data set Massive Atomic Diversity"}, "ground_state": {"method": "r²SCAN+rVV10", "program": "dft", "energy_above_hull_meV_per_atom": 453, "magnetic_order": "none"}, "notes_on_the_results": {"notes": ["Every transition is moved up by 0.96 eV, which makes the least direct gap 4.58 eV, as in HSE06. That is also its band gap.", "The transition across r²SCAN+rVV10's least direct gap, at Γ, is allowed: its Kane energy 2|p|²/m is 1.49 eV, as a mean over polarisations. That is summed over the 2 transitions within about 0.03 eV of the lowest.", "Some polarisation reaches 1 per μm at 4.58 eV, and at 5.20 eV all of them do, a spread of 0.62 eV. The first polarisation lies along a and the last nearly perpendicular to the ab plane, 83° apart.", "Up to 12 eV, the mean ε₂, smoothed by 0.1 eV, has 7 peaks, of which the lowest in energy and the most prominent are 3.4 at 4.9 eV, 5.1 at 6.2 eV, 4.3 at 7.2 eV and 2.2 at 9.6 eV.", "The onsets share the error of HSE06's gap. In our tests on crystals other than halides to which it gave 4 to 6 eV, HSE06 missed 14 measured band gaps by 0.4 eV on average, nearly always too narrow, and 28 edges of absorption by as much, either way."]}, "run_times": {"this_property": ["HSE06 single point with band energies (46 atoms, 16 k-points, bands at 3 k-points): 37 s on 16 vCPUs (Intel Xeon).", "r²SCAN+rVV10 single point with independent-particle optics (46 atoms, 48 k-points, 24-point k-mesh for the optics, 203 bands, k·p interpolation between the k-points): 18 s on 16 vCPUs (AMD EPYC).", "r²SCAN+rVV10 single point with independent-particle optics (46 atoms, 48 k-points, 1 k-point for the optics, 69 empty bands): 14 s on 16 vCPUs (AMD EPYC).", "Together these used 18 vCPU-minutes."]}}